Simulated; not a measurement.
{"formula": "AuSn", "space_group": "Fm-3m", "property": "relaxed structure and formation energy", "method": {"name": "r²SCAN", "program": "dft", "known_error": "On alloys and other crystals with few anions or none in our tests, it missed measured formation enthalpies by 0.05 eV per atom and volumes by 1.5% on average. Its competing phases and elements may have used one too. Put on one zero, their energies agreed within 0.13 meV per atom in nine of ten, but about one magnetic run in fifty ended in another state."}, "notes": ["A learned potential took the relaxation's first steps, and DFT finished it. No distortion of lower symmetry was looked for, except any that an order of spins or orbitals brings, so the crystal may be unstable against one.", "The values with spin–orbit coupling rest on a further run, with no atom moved. All the others leave it out.", "The hull is built from a list of measured and predicted phases of these elements, in the same method. Most of those were relaxed by a learned potential and then loosely by DFT, which in a few left the potential's cell as it was.", "In our tests the cohesive energies of 22 transition metals missed by 0.4 eV per atom on average, and a compound carries its elements' errors in proportion.", "The states at the Fermi level are averaged over about 0.1 eV.", "The formation energy is relative to fcc Au and grey Sn.", "r²SCAN puts grey tin, the reference for Sn, about 0.1 eV per atom too far below white tin, the metal (against the real difference in Mehl et al., arXiv:2010.07168). So a metal's formation energy can be about 0.1 eV too high for each Sn atom, as our fit to measured intermetallics also finds, with a wide scatter. That changes its energy above the hull only where elemental Sn is a competing phase."], "caution": "Some of these results are doubtful; see the notes after them.", "values": {"formation_energy_eV_per_atom": -0.087, "energy_above_hull_meV_per_atom": 43, "cohesive_energy_eV_per_atom": 3.43, "band_gap_eV": 0.0, "states_at_fermi_level_per_eV_per_atom": 0.43, "unenhanced_sommerfeld_coefficient_mJ_per_K2_per_mol_of_atoms": 1.0, "density_g_per_cm3": 11.37, "volume_Å3_per_atom": 23.06, "magnetic_order": "none", "formation_energy_with_spin_orbit_eV_per_atom": -0.083, "band_gap_with_spin_orbit_eV": 0.0, "states_at_fermi_level_with_spin_orbit_per_eV_per_atom": 0.44, "dimensions_of_bonding": 3, "is_polar": false, "nearest_neighbours_Å": {"Au–Sn": 2.85}, "neighbours": {"Au": "6 Sn at 2.85 Å [octahedron]", "Sn": "6 Au at 2.85 Å [octahedron]"}, "lowest_mixture_of_other_formulas": [{"formula": "Au2Sn3", "space_group": "Pnma", "share_of_atoms": 0.625, "formation_energy_eV_per_atom": -0.115, "structure_is_from": "our own calculations"}, {"formula": "Au2Sn", "space_group": "Pnma", "share_of_atoms": 0.375, "formation_energy_eV_per_atom": -0.068, "structure_is_from": "Alexandria"}], "energy_above_that_mixture_meV_per_atom": 10}, "measured": ["Measured on AuSn (B8_1, P63/mmc): band gap 0 eV (a metal, no gap).", "Measured on AuSn (P63/mmc): density 11.833 g/cm³ (287.8 K, specific gravity of alloy at this composition).", "Measured on AuSn (δ, NiAs type, P63/mmc): density 11.74 g/cm³.", "Measured on AuSn (P63/mmc): formation enthalpy -30.5 kJ/mol, or -0.158 eV per atom (at 273 K, by metal solution calorimetry).", "Measured on AuSn (nickel arsenide structure, P63/mmc): formation enthalpy -0.16 eV/atom.", "Measured on AuSn (hexagonal, P63/mmc): formation enthalpy -30.5 kJ/mol (298 K).", "Measured on SnAu (P63/mmc): volume 22.35 Å³/atom (diffraction)."], "structure": {"cell": {"a": 5.692}, "sites": [["Au", "4a", 0, 0, 0], ["Sn", "4b", 0.5, 0.5, 0.5]], "relaxed_in": "r²SCAN", "before_relaxation": {"source": "a calculated one from the Open Quantum Materials Database", "space_group": "Fm-3m", "cell": {"a": 5.745}, "sites": [["Au", "4a", 0, 0, 0], ["Sn", "4b", 0.5, 0.5, 0.5]]}}, "notes_on_the_results": {"notes": ["The crystal lies 43 meV per atom above another structure of this formula, a measured one (COD 1510301) in space group P6_3/mmc. That structure has a formation energy of −0.130 eV per atom and 23.0 Å³ per atom, and is listed with 4 atoms in its primitive cell. On its own mesh of k-points, that structure's gap is zero in r²SCAN.", "No lower state came from starting with parallel spins."]}, "run_times": {"relaxation_and_ground_state": ["The learned potential PET-MAD, first guess at the structure, which DFT may not use (2 atoms): 7 s on 4 vCPUs (AMD EPYC).", "r²SCAN single point, 4 runs (2 atoms): from 3 s to 5 s (both of those: 11×11×11 k-mesh, spin-polarised, light settings) on 4 vCPUs (AMD EPYC), summing to 15 s.", "r²SCAN relaxation, 2 runs (2 atoms): 5 s (2,000 k-points, 4 steps) and 5 s (17×17×17 k-mesh, 3 steps) on 4 vCPUs (AMD EPYC).", "r²SCAN single point with band energies (2 atoms, 1,024 k-points, bands at 145 k-points): 3 s on 4 vCPUs (AMD EPYC).", "r²SCAN single point with density of states (2 atoms, 14×14×14 k-mesh): 5 s on 4 vCPUs (AMD EPYC).", "r²SCAN+SOC single point with density of states (2 atoms, 14×14×14 k-mesh): 9 s on 4 vCPUs (AMD EPYC).", "Together these used 3.3 vCPU-minutes."]}}